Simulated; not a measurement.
{"formula": "Hg2(H4TeO6)(H6TeO6)·2H2O", "space_group": "P-1", "property": "band gap", "method": {"name": "HSE06, without phonons or spin–orbit coupling, but for the values that name the coupling", "program": "dft"}, "notes": ["The change that spin–orbit coupling makes to the gap is from HSE06 made self-consistent with it.", "Coordinates of k are in the reciprocal axes of the conventional cell."], "values": {"band_gap_eV": 4.27, "gap_type": "indirect", "valence_top_at": "zone-boundary point k = (0.5, 0, 0)", "conduction_bottom_at": "zone-boundary point k = (0, 0, 0.5)", "least_direct_gap_eV": 4.33, "least_direct_gap_at": "zone-boundary point k = (0.5, 0, 0)", "band_gap_with_spin_orbit_eV": 4.28, "least_direct_gap_with_spin_orbit_eV": 4.34}, "structure": {"cell": {"a": 6.001, "b": 6.562, "c": 8.736, "alpha": 91.34, "beta": 106.55, "gamma": 95.31}, "sites": [["Hg", "2i", 0.321, 0.0544, 0.4014], ["H", "2i", 0.0783, 0.2606, 0.718], ["H", "2i", 0.1271, 0.7266, 0.7438], ["H", "2i", 0.1916, 0.3565, 1.014], ["H", "2i", 0.283, 0.4984, 0.3356], ["H", "2i", 0.3809, 0.6656, 0.1348], ["H", "2i", 0.4356, 1.0357, 0.0885], ["H", "2i", 0.4683, 0.5151, 0.7938], ["Te", "1a", 0, 0, 0], ["Te", "1g", 0, 0.5, 0.5], ["O", "2i", 0.026, 0.24, 0.6004], ["O", "2i", 0.038, 0.1241, 0.2017], ["O", "2i", 0.1103, 0.2556, 0.9248], ["O", "2i", 0.2133, 0.6352, 0.6926], ["O", "2i", 0.2672, 0.442, 0.4368], ["O", "2i", 0.3217, 0.9162, 0.0695], ["O", "2i", 0.3721, 0.5237, 0.1662]], "relaxed_in": "r²SCAN+rVV10", "starting_structure": "a calculated one from the Materials Project"}, "ground_state": {"method": "r²SCAN+rVV10", "program": "dft", "energy_above_hull_meV_per_atom": 19, "band_gap_eV": 3.47, "band_gap_with_spin_orbit_eV": 3.47, "magnetic_order": "none"}, "notes_on_the_results": {"on_the_method": {"known_error": "In our tests on crystals other than halides to which it gave 4 to 6 eV, HSE06 missed 14 measured band gaps by 0.4 eV on average, nearly always too narrow, and 28 edges of absorption by as much, either way."}}, "run_times": {"this_property": ["HSE06 single point with band energies, 2 runs (32 atoms): 18 s (12 k-points, bands at 2 k-points) and 26 s (18 k-points, bands at 6 k-points) on 16 vCPUs (AMD EPYC).", "HSE06+SOC single point with band energies (32 atoms, 12 k-points, bands at 2 k-points): 98 s on 32 vCPUs (AMD EPYC).", "Together these used 64 vCPU-minutes."]}}